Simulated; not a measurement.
{"formula": "Na5InCl8", "space_group": "Cmmm", "property": "electric field gradients and quadrupole couplings", "method": {"name": "r²SCAN+rVV10", "program": "dft", "known_error": "In our tests on 74 crystals, 83 quadrupole couplings of various elements lay typically 10% from the measured ones, and within 25% four times in five, though small ones can be far off."}, "notes": ["The gradients are for atoms at rest. Vzz is the tensor's principal value of largest size. A coupling is the size of eQVzz/h, for the isotope's tabulated quadrupole moment Q (Stone, IAEA, INDC(NDS)-0833, 2021). A site's number counts its element's sites in the structure's order.", "Spin–orbit coupling is left out, which can move the gradients at and beside In. In our tests it moved some heavy elements' by next to nothing, and Bi's in Bi₂Se₃ by over half.", "The remaining notes are on the crystal's structure and ground state.", "The gap of a halide in r²SCAN+rVV10 is typically 25 to 35% too narrow, by our tests."], "caution": "Some of these results are doubtful; see the notes after them.", "values": {"sites": {"Na1": {"Vzz_1e21_V_per_m2": -0.56, "asymmetry": 0.97, "isotope": "23Na", "quadrupole_coupling_size_MHz": 1.42, "highest_NQR_line_MHz": 0.811}, "Na2": {"Vzz_1e21_V_per_m2": 0.176, "asymmetry": 0.25, "isotope": "23Na", "quadrupole_coupling_size_MHz": 0.443, "highest_NQR_line_MHz": 0.224}, "In": {"Vzz_1e21_V_per_m2": 3.83, "asymmetry": 0.06, "isotope": "115In", "quadrupole_coupling_size_MHz": 71.5, "highest_NQR_line_MHz": 11.9}, "Cl1": {"Vzz_1e21_V_per_m2": -1.61, "asymmetry": 0.19, "Vzz_axis": "along b (towards a neighbouring Na)", "isotope": "35Cl", "quadrupole_coupling_size_MHz": 3.18, "highest_NQR_line_MHz": 1.6}, "Cl2": {"Vzz_1e21_V_per_m2": 7.9, "asymmetry": 0.03, "Vzz_axis": "along b (towards a neighbouring In)", "isotope": "35Cl", "quadrupole_coupling_size_MHz": 15.6, "highest_NQR_line_MHz": 7.8}, "Cl3": {"Vzz_1e21_V_per_m2": 10.5, "asymmetry": 0.3, "Vzz_axis": "towards a neighbouring In", "isotope": "35Cl", "quadrupole_coupling_size_MHz": 20.7, "highest_NQR_line_MHz": 10.5}}}, "structure": {"cell": {"a": 7.794, "b": 11.107, "c": 7.891}, "sites": [["Na", "2a", 0, 0, 0], ["Na", "8m", 0.25, 0.25, 0.2402], ["In", "2d", 0, 0, 0.5], ["Cl", "4i", 0, 0.2452, 0], ["Cl", "4j", 0, 0.2312, 0.5], ["Cl", "8o", 0.2291, 0, 0.2743]], "relaxed_in": "r²SCAN+rVV10", "starting_structure": "a calculated one, made by putting other elements into a structure from the Materials Project or the Crystallography Open Database and relaxing it with the learned potential PET-OMat"}, "ground_state": {"method": "r²SCAN+rVV10", "program": "dft", "energy_above_hull_meV_per_atom": 3, "magnetic_order": "none"}, "notes_on_the_results": {"notes": ["By Löwdin's projections, Cl1's p orbital along the axis of Vzz holds 1.95 electrons, and the two across it 1.92 each on average; Cl2's p orbital along the axis of Vzz holds 1.75 electrons, and the two across it 1.93 each on average; Cl3's p orbital along the axis of Vzz holds 1.72 electrons, and the two across it 1.93 each on average. These counts move charge from anions to cations, so they compare only between sites with like neighbours, and to about 0.03 electron. In our tests such counts followed large changes of a gradient, but not always those of about 10%.", "Where the asymmetry is near 1, Vzz's sign and axis say little."]}, "run_times": {"this_property": ["r²SCAN+rVV10 single point with electric field gradients (14 atoms, 128 k-points): 33 s on 4 vCPUs (Intel Xeon).", "r²SCAN+rVV10 single point (14 atoms, 128 k-points): 52 s on 4 vCPUs (Intel Xeon).", "Together these used 5.7 vCPU-minutes."]}}